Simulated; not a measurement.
{"title": "A matched pair for the selective deposition of Mo: MoCl₅, with acetone as the inhibitor, on TiN(100) and on SiO₂", "precursor": "MoCl₅ [molybdenum pentachloride]", "inhibitor": "acetone", "series": ["Selective deposition: MoCl₅ [molybdenum pentachloride], after each inhibitor, on two surfaces. The first is bare TiN(100), and the second is amorphous SiO₂ with 4.1 OH per nm²"], "method": "Plane-wave PAW DFT, on periodic slabs. Learned potentials quenched any glass and proposed the poses and paths, and r²SCAN+rVV10 refined the lowest, so it gives the structures, bond lengths and charges. The other functionals' energies are single points on those structures, with hybrids only where the slab has a gap. A lower pose or path may exist, and only a few sorts of first reaction were searched. On a layer those were up to three sorts at what is left of the surface, and one attack on the inhibitor.", "known_errors": "Such calculations failed our test of whether they predict a measured selectivity. A kinetic rule, which we fixed beforehand, turned their energies into a call of growth on one surface, on the other, or with no selectivity. It was right for 22 of 50 published cases (44%), where always saying “no selectivity” is right for 25. Of the 25 selective cases it got 6 and had 3 backwards, and it called 9 of the other 25 selective. Where all the functionals agreed it was right for 19 of 38. On 24 further cases it got 11, as does that same guess. This tests the slabs, the energies and that rule together, and says nothing of any one energy's accuracy. The simpler comparisons of rates that are given here weren't tested themselves, and neither they nor the methods' agreement should be read as a forecast of whether or where a film grows. Each surface is one small, ideal patch, which is taken to stay as it is. A rate is that of the most reactive site that was found, however scarce, so a face with few such sites can seem as reactive as one with many. Steps, grain boundaries, dirt, later reactions, the precursor's decomposition in the gas and the growth of nuclei are left out, so a ratio of first steps' rates isn't a film's selectivity. This method's transition states missed our check against measurements: r²SCAN+rVV10 put 18 of 19, mostly of small molecules on silicon and metals, lower against the gas than experiments do, and was off by 0.38 eV on average (76% of their mean size, or 3.7 decades in a rate at 250 °C), and rev-vdW-DF2 by 0.30 eV (59%). A second check judged r²SCAN+rVV10's mean errors by pass marks that we fixed beforehand. Its measurements are mostly of small molecules, and its desorptions mostly of weakly bound ones, near 200 K. The 55 free-energy barriers to desorption from metals were 22% off, mostly too high, which passes, but is no better than guessing one value for all (rev-vdW-DF2 was 30% off, mostly too low, and misses). Without Au and Ag r²SCAN+rVV10's error is 32%, which would miss. The 31 on bare oxides and graphite were 18% off, which passes (rev-vdW-DF2 was 29% off, and misses). The 20 prefactors of desorption were 1.5 decades off, mostly too high, which only just passes, but is no better than guessing one value for all. The 16 free-energy barriers to a first reaction on metals were 26% off, mostly too low, which misses (rev-vdW-DF2 was 26% off, mostly too low, and misses). The 14 free-energy barriers to a layer's decomposition on metals were 51% off, mostly too high, which misses, and is no better than guessing one value for all (rev-vdW-DF2 was 50% off, and misses). The worst was four times too high, in a perfect layer that left its fragments no free site, and 3 more layers gave no value. The 10 chances that a precursor reacts at a collision were 4.2 decades off, too high in 8, which misses, and is no better than guessing one value for all (rev-vdW-DF2 was 4.0 decades off, too high in 8, and misses). About half of those references are our estimates from the dose that saturates a face, whereas the calculation is for its best site. The 12 chances that H₂ or CH₄ reacts at a collision with a metal were 1.6 decades off, too high in 12, which passes (rev-vdW-DF2 was 1.0 decades off, too high in 10, and passes). The 43 full layers' densities were 27% off, which misses. On metals the outcome was right for 42 of 43 molecules that react on heating, and 18 of 27 that leave whole, which misses. Another 5 of its slowest cases hadn't ended. No rate was checked for a precursor of Mo, Ru or Hf, on a native oxide, or for any precursor on a layer. The SiO₂ slab isn't in its lowest form. The values here count from the slab as it was prepared, unless they say otherwise.", "definitions": "Energies are electronic ones, in eV, with no zero-point term. A binding energy, a top and a reaction energy count from the surface and the molecule apart, and are negative where they lie lower. A reaction's top is its highest saddle, or what stands in for one, and its products may lie higher still. Its barrier is that top above the whole molecule's bound state, as it's given. No barrier was searched between that state and the gas or a path's start, so the desorption barrier is taken as the binding's size. A reaction's values are those of the site where its path was followed, and its product may lie lower at another. A table of the fastest reaction's rates takes each method's own fastest at each temperature. But on a layer each reaction's way in from the gas was followed too, and gives the top where it's the harder step. A star marks what is bound to the surface, and ·H a molecule or ligand that has taken up a hydrogen.", "rates": {"about": "Rates are by transition-state theory, from each named method's energies on r²SCAN+rVV10's structures, with a value for each temperature. The spread is the range of the methods' logarithms. rev-vdW-DF2 and optB88-vdW are close kin, so their agreement shows little. Gases are ideal, with their translation, rigid rotation, symmetry number and spin. Calculated vibrations are r²SCAN+rVV10's harmonic ones, of the whole molecule and of the surface's light atoms that it engages. A small imaginary one counts as real, and any under 50 cm⁻¹ is raised to that. Vibrations from the clean face are r²SCAN+rVV10's harmonic ones for the same sort of state without the inhibitor, so they leave out any entropy that crowding takes. Estimated vibrations come from a rule of ours, which turns a gas's rigid motions into soft vibrations and is fitted to calculated ones, so their prefactors are only typical ones. On 919 calculated states, most of them outside that fit, it misses the free energy's thermal part by 12% on average (about 13-fold in a rate at 280 °C), and by far more with bulky ligands, so it's shifted to match a like calculated state where there is one. Every site is taken to cover 0.2 nm², to match the calculated one, to ignore its neighbours and to trap each molecule that strikes it while it's empty. Desorption follows from that by detailed balance. “At once” marks a constant over kT/h, about 10¹³ s⁻¹, where this theory fails and no spread is given. A reaction's rate is how fast an unreacted site is converted for good, if that were its only reaction. A product can fall back until its by-product leaves, or until a further step uses it up, which is assumed to take a second. Only the time that a site spends unreacted is counted, so a rate can exceed that step's. An H atom that splits off an arriving molecule on a metal is assumed not to return. The rate includes the wait for a molecule, so it can't exceed the collisions, and methods that all reach that limit may still differ on the barrier. Tunnelling, other conformers and a weakly bound molecule's free gliding are left out, so the spread isn't the whole error. These are single steps on an ideal face, and not rates of growth.", "celsius": [250, 400, 550], "pressures_Pa": {"precursor": 10, "inhibitor": 100}}, "surfaces": {"TiN(100)": {"is": "bare TiN(100)", "work_function_eV": {"r²SCAN+rVV10": 2.79}}, "SiO₂": {"is": "amorphous SiO₂ with 4.1 OH per nm²", "note": "This is one patch of 1.5 nm² of one glass, whose sites differ from each other and from other patches'. It has strained small rings, and hollows about 5 Å deep.", "slab's_band_edges_from_the_vacuum_eV": {"r²SCAN+rVV10": {"highest_filled": -8.15, "lowest_empty": -1.93}, "HSE06-D3(BJ)": {"highest_filled": -9.09, "lowest_empty": -1.75}}}}, "precursor_on_the_clean_surfaces": {"TiN(100)": {"cell": "1.16 nm², 104 atoms before the gas, 3×3 k-points and 510 eV", "whole_molecule": {"held_by": "4 bonds between its Cl and the face's Ti and 1 bond between its Mo and the face's N", "shortest_distances_Å": {"its Cl to the face's Ti": 2.42, "its Mo to the face's N": 2.23}, "its_most_stretched_bond": "Mo–Cl, by 10%", "bader_charge_of_the_bound_molecule_e": -1.43, "binding_energy_eV": {"r²SCAN+rVV10": -6.57, "rev-vdW-DF2": -5.69, "optB88-vdW": -5.89, "spread": "0.88 eV (13%)"}, "vibrations": "calculated", "desorption": {"log10_prefactor_per_second_at_400_C": 18.9, "log10_rate_constant_per_second": {"r²SCAN+rVV10": [-43.1, -29.3, -20.5], "rev-vdW-DF2": [-34.6, -22.7, -15.1], "optB88-vdW": [-36.6, -24.2, -16.4], "spread": [8.5, 6.6, 5.4]}}}, "fastest_reaction_by_r²SCAN+rVV10_at_400_C": {"equation": "MoCl₅ → MoCl₄* + Cl*", "doubts": ["Some of these results are doubtful; see the notes after them."], "sort": "scission of its Mo–Cl bond", "lengths_at_its_top_Å": {"Mo–Cl, parting": 3.46}, "bader_charge_of_the_gas's_atoms_at_its_end_e": -1.78, "reaction_energy_eV": {"r²SCAN+rVV10": -6.79, "rev-vdW-DF2": -5.97, "optB88-vdW": -6.19, "spread": "0.82 eV (12%)"}, "vibrations": "calculated", "log10_prefactor_per_second_at_400_C": 12.8, "notes_on_the_results": {"doubts": ["By r²SCAN+rVV10 at 400 °C its product mostly falls back, so its rate rests on the assumed further step, and would be higher if that is quicker."]}}}, "SiO₂": {"cell": "1.45 nm², 101 atoms before the gas, 1×1 k-points and 540 eV", "whole_molecule": {"held_by": "1 bond between its Mo and the face's O and 1 hydrogen bond between its Cl and the face's H", "shortest_distances_Å": {"its Mo to the face's O": 2.28, "its Cl to the face's H": 2.11}, "bader_charge_of_the_bound_molecule_e": -0.04, "binding_energy_eV": {"r²SCAN+rVV10": -1.08, "rev-vdW-DF2": -0.9, "optB88-vdW": -1.18, "HSE06-D3(BJ)": -1.15, "spread": "0.28 eV (26%)"}, "vibrations": "calculated", "desorption": {"log10_prefactor_per_second_at_400_C": 17.6, "log10_rate_constant_per_second": {"r²SCAN+rVV10": [8.3, 10.4, 11.7], "rev-vdW-DF2": [10.0, 11.7, 12.8], "optB88-vdW": [7.4, 9.7, 11.1], "HSE06-D3(BJ)": [7.6, 9.9, 11.3], "spread": [2.6, 2.0, 1.7]}}}, "fastest_reaction_by_r²SCAN+rVV10_at_400_C": {"equation": "O–H* + MoCl₅ → O–MoCl₄* + HCl", "doubts": ["Some of these results are doubtful; see the notes after them."], "sort": "exchange of its Cl with the face's O–H", "lengths_at_its_top_Å": {"O–H, parting": 1.83, "H–Cl, forming": 1.31, "Mo–O, forming": 1.96}, "reaction_energy_with_the_by_product_in_the_gas_eV": {"r²SCAN+rVV10": -0.2, "rev-vdW-DF2": -0.15, "optB88-vdW": -0.4, "HSE06-D3(BJ)": -0.35, "spread": "0.25 eV (125%)"}, "the_same_with_the_product_settled_to_a_lower_form_which_the_rates_do_not_use_eV": {"r²SCAN+rVV10": -0.67, "rev-vdW-DF2": -0.5, "optB88-vdW": -0.65, "HSE06-D3(BJ)": -0.72, "spread": "0.22 eV (33%)"}, "desorption_barrier_of_the_by_product_eV": {"r²SCAN+rVV10": 0.34, "rev-vdW-DF2": 0.31, "optB88-vdW": 0.4, "HSE06-D3(BJ)": 0.37, "spread": "0.09 eV (26%)"}, "vibrations": "calculated", "log10_prefactor_per_second_at_400_C": 13.3, "notes_on_the_results": {"doubts": ["Another proposed path, which might be lower, came to nothing in DFT."]}}, "other_reactions": [{"equation": "MoCl₅ → MoCl₄* + Cl*", "no_result": "DFT followed it, but its top, its product or its rate was unsound, so its values are left out. As calculated it wasn't clearly faster than those that are given, though it might be."}]}}, "inhibitor_on_the_clean_surfaces": {"TiN(100)": {"cell": "1.16 nm², 104 atoms before the gas, 3×3 k-points and 540 eV", "whole_molecule": {"held_by": "1 bond between its O and the face's Ti and 1 bond between its C and the face's Ti", "shortest_distances_Å": {"its O to the face's Ti": 1.82, "its C to the face's Ti": 2.26}, "its_most_stretched_bond": "C–O, by 20%", "bader_charge_of_the_bound_molecule_e": -1.01, "binding_energy_eV": {"r²SCAN+rVV10": -1.33, "rev-vdW-DF2": -0.96, "optB88-vdW": -1.15, "spread": "0.37 eV (28%)"}, "vibrations": "calculated", "desorption": {"log10_prefactor_per_second_at_400_C": 18.6, "log10_rate_constant_per_second": {"r²SCAN+rVV10": [6.6, 9.3, 11.0], "rev-vdW-DF2": [10.1, 12.0, 13.2], "optB88-vdW": [8.3, 10.6, 12.1], "spread": [3.5, 2.7, 2.2]}}}, "fastest_reaction_by_r²SCAN+rVV10_at_400_C": {"equation": "acetone → C₃H₅O* + H*, by C–H scission, on the face's metal atoms", "doubts": ["Some of these results are doubtful; see the notes after them."], "sort": "scission of one of its C–H bonds on the face's metal atoms", "lengths_at_its_top_Å": {"C–H, parting": 1.62}, "bader_charge_of_the_gas's_atoms_at_its_end_e": -1.16, "reaction_energy_eV": {"r²SCAN+rVV10": -1.25, "rev-vdW-DF2": -0.84, "optB88-vdW": -1.05, "spread": "0.41 eV (33%)"}, "vibrations": "calculated", "log10_prefactor_per_second_at_400_C": 14.3, "notes_on_the_results": {"doubts": ["By r²SCAN+rVV10 at 400 °C its H could return within a second, so its rate holds only if that H is carried off."]}}, "other_reactions": [{"equation": "acetone → C₃H₆O*, with new covalent bonds", "r²SCAN+rVV10": {"reaction_energy_eV": -0.85}, "notes_on_the_results": {"doubts": ["At 400 °C its product mostly falls back."]}}, {"equation": "acetone → C₃H₅O* + H*, by C–H scission, with the H going to the face's N", "doubts": ["Some of these results are doubtful; see the notes after them."], "r²SCAN+rVV10": {"reaction_energy_eV": -0.81}, "notes_on_the_results": {"doubts": ["At 400 °C its product mostly falls back.", "Its reaction energy is that of a lower form of the product, to which no way was calculated."]}}]}, "SiO₂": {"cell": "1.45 nm², 101 atoms before the gas, 1×1 k-points and 540 eV", "whole_molecule": {"held_by": "2 hydrogen bonds between its O and the face's H", "shortest_distances_Å": {"its O to the face's H": 1.71}, "bader_charge_of_the_bound_molecule_e": 0.07, "binding_energy_eV": {"r²SCAN+rVV10": -1.16, "rev-vdW-DF2": -1.14, "optB88-vdW": -1.3, "HSE06-D3(BJ)": -1.2, "ωB97M-V": -1.14, "spread": "0.16 eV (14%)"}, "vibrations": "calculated", "desorption": {"log10_prefactor_per_second_at_400_C": 17.3, "log10_rate_constant_per_second": {"r²SCAN+rVV10": [7.3, 9.6, 11.0], "rev-vdW-DF2": [7.6, 9.8, 11.1], "optB88-vdW": [6.0, 8.6, 10.1], "HSE06-D3(BJ)": [6.9, 9.3, 10.7], "ωB97M-V": [7.5, 9.7, 11.1], "spread": [1.6, 1.2, 1.0]}}}, "fastest_reaction_by_r²SCAN+rVV10_at_400_C": {"equation": "acetone → C₃H₆O*, with new covalent bonds", "sort": "a reaction in which the face's O–Si bond parts", "lengths_at_its_top_Å": {"O–Si, parting": 1.94, "C–O, forming": 1.89, "O–Si, forming": 1.8}, "bader_charge_of_the_gas's_atoms_at_its_end_e": -0.21, "reaction_energy_eV": {"r²SCAN+rVV10": -1.3, "rev-vdW-DF2": -1.11, "optB88-vdW": -1.26, "HSE06-D3(BJ)": -1.28, "ωB97M-V": -1.32, "spread": "0.21 eV (16%)"}, "vibrations": "calculated and estimated", "log10_prefactor_per_second_at_400_C": 11.4}, "other_reactions": [{"equation": "O–H* + acetone → O–(acetone·H)*", "doubts": ["Some of these results are doubtful; see the notes after them."], "r²SCAN+rVV10": {"reaction_energy_eV": -0.64}, "notes_on_the_results": {"doubts": ["At 400 °C its product mostly falls back.", "Its reaction energy is that of a lower form of the product, to which no way was calculated."]}}]}}, "inhibitor_layers": {"TiN(100)": {"form": "a layer of C₃H₅O from acetone, held by O–Ti and C–Ti bonds (acetone → C₃H₅O* + ½ H₂)", "molecules_in_the_cell": 6, "molecules_per_nm2": 3.4, "height_Å": 4.1, "bonds_to_the_face": {"C–Ti": {"for_each_molecule": 1.0, "mean_Å": 2.54}, "O–Ti": {"for_each_molecule": 1.0, "mean_Å": 1.97}}, "share_of_the_face_hidden_from_above": 0.78, "widest_opening_from_above_Å": 1.4, "widest_opening_with_one_missing_Å": 4.0, "energy_of_adding_the_first_eV": {"r²SCAN+rVV10": -1.38, "rev-vdW-DF2": -1.12, "optB88-vdW": -1.26, "spread": "0.26 eV (19%)"}}, "SiO₂": {"no_layer": "No layer was built, since by r²SCAN+rVV10 the whole molecule leaves within a second even at 100 °C, and no reaction that was found would leave a lasting product within an hour at 1 kPa and up to 400 °C."}}, "precursor_on_a_full_layer": {"TiN(100)": {"cell": "1.78 nm², with 214 atoms in the slab and its layer, 2×2 k-points and a cutoff of 540 eV", "not_searched": ["No further reaction was searched, since in the learned potential the precursor reacts freely with the face itself."], "whole_molecule": {"held_by": "bonding of its Cl to the face's Ti and bonding of its Mo to an inhibitor's C", "shortest_distances_Å": {"its Mo to an inhibitor's C": 2.37, "its Cl to the face's Ti": 2.44}, "height_of_its_Mo_above_the_undisturbed_layer's_highest_heavy_atom_Å": 0.6, "bader_charge_of_the_bound_molecule_e": -1.34, "binding_energy_eV": {"r²SCAN+rVV10": -2.95, "rev-vdW-DF2": -2.08, "optB88-vdW": -2.37, "spread": "0.87 eV (29%)"}, "vibrations": "estimated", "desorption": {"log10_prefactor_per_second_at_400_C": 19.3, "log10_rate_constant_per_second": {"r²SCAN+rVV10": [-8.4, -2.2, 1.7], "rev-vdW-DF2": [0.0, 4.3, 7.1], "optB88-vdW": [-2.7, 2.2, 5.3], "spread": [8.4, 6.5, 5.4]}}}}}, "precursor_on_a_layer_with_one_molecule_missing": {"TiN(100)": {"cell": "1.78 nm², with 205 atoms in the slab and its layer, 2×2 k-points and a cutoff of 540 eV", "not_searched": ["No further reaction was searched, since in the learned potential the precursor reacts freely with the face itself."], "whole_molecule": {"held_by": "bonding of its Cl to the face's Ti and bonding of its Mo to an inhibitor's O", "shortest_distances_Å": {"its Mo to an inhibitor's O": 2.22, "its Cl to the face's Ti": 2.45}, "height_of_its_Mo_above_the_undisturbed_layer's_highest_heavy_atom_Å": 0.3, "bader_charge_of_the_bound_molecule_e": -1.25, "binding_energy_eV": {"r²SCAN+rVV10": -4.32, "rev-vdW-DF2": -3.45, "optB88-vdW": -3.8, "spread": "0.87 eV (20%)"}, "vibrations": "estimated", "desorption": {"log10_prefactor_per_second_at_400_C": 19.3, "log10_rate_constant_per_second": {"r²SCAN+rVV10": [-21.6, -12.4, -6.7], "rev-vdW-DF2": [-13.1, -5.9, -1.3], "optB88-vdW": [-16.5, -8.5, -3.5], "spread": [8.5, 6.5, 5.4]}}}}}, "comparison": {"about": "These are calculated steps on ideal slabs, and no forecast of whether or where a film grows, even where the methods agree. A rule that we built on such steps called 22 of 50 published cases of selective deposition rightly (44%), where always saying “no selectivity” gets 25. What follows comes from the same states as the rates above. The precursor's uptake is how often an empty site gains it for at least a second. Where the bound molecule stays that long, every collision is assumed to count, less any that a calculated saddle before that state turns back. Otherwise it's the collisions times the chance of its likeliest reaction that leaves its central atom there. It has a range where a product can fall back or carry that atom off, or where the whole molecule, if it ignored its neighbours, would fill most sites but leaves within a second, as the further step that uses that state up takes a second or no time. Where r²SCAN+rVV10 has a by-product leave within that second, its calculated exit is the further step, and gives no range. By our own criterion the inhibitor stays where a lone molecule takes the layer's form within 100 s at 100 Pa, and then can't return to the gas within a second. A form that loses an H to a metal, or an acidic one to a bare metallic nitride's N or a metal's adsorbed O (whose hop to the metal is assumed), stays instead unless it's over 0.2 eV uphill in free energy, with that H adsorbed or gone as H₂ at 0.1 Pa, and always where we lack the H's energy. The layer is then taken to be complete, unless heat removes one of its molecules, or takes one over the top of a scission on a metal (other than a β hydrogen's), within a second, which may only thin it, and the precursor then has no rate. Nor has it where a form that wouldn't last crosses such a top, or loses one of two fragments other than H, sooner than it returns to the gas. Otherwise, where no form stays the surface is taken to be clean, though a few molecules may still break there, and where only another form does, whose layer wasn't calculated, the precursor has no rate. A layer is full by our own cut-off on what a further molecule gains, and a missing molecule's site is as it was before the inhibitor came. Further bonds, cross-links and reactions of a molecule's leftover ligands are left out, and only a few sorts of loss were searched. A form that has given off a by-product is assumed not to return, though on a hydroxylated oxide it might, by taking a neighbouring OH's proton.", "the_inhibitor's_fate": {"TiN(100)": {"note": "These leave out its decomposition, which has no calculated rate.", "r²SCAN+rVV10": ["stays unless it decomposes", "stays unless it decomposes", "stays unless it decomposes"], "rev-vdW-DF2": ["stays unless it decomposes", "stays unless it decomposes", "stays unless it decomposes"], "optB88-vdW": ["stays unless it decomposes", "stays unless it decomposes", "stays unless it decomposes"]}, "SiO₂": {"r²SCAN+rVV10": ["reacts too slowly to stay", "reacts too slowly to stay", "doesn't stay"], "rev-vdW-DF2": ["reacts too slowly to stay", "reacts too slowly to stay", "doesn't stay"], "optB88-vdW": ["reacts too slowly to stay", "reacts too slowly to stay", "doesn't stay"], "HSE06-D3(BJ)": ["reacts too slowly to stay", "reacts too slowly to stay", "reacts too slowly to stay"], "ωB97M-V": ["reacts too slowly to stay", "reacts too slowly to stay", "reacts too slowly to stay"]}}, "log10_of_the_precursor's_uptake_on_TiN(100)_over_that_on_SiO₂": {"without the inhibitor": {"r²SCAN+rVV10": [1.0, 1.8, 2.2], "rev-vdW-DF2": [2.0, 2.5, 2.8], "optB88-vdW": [0.0, 0.4, 1.0], "spread": [2.0, 2.1, 1.8]}}, "at_400_C": {"the inhibitor": "By r²SCAN+rVV10, on TiN(100) the inhibitor stays unless it decomposes, and on SiO₂ it reacts too slowly to stay. On TiN(100) the layer's form lasts only if the H that it loses is carried off. On TiN(100) no rate is given for the layer's loss by heat or H₂.", "without the inhibitor": "By r²SCAN+rVV10, on TiN(100) the precursor binds by 6.6 eV and stays, and is assumed to be taken up at every collision, which is an upper limit, as any barrier on its way in is left out. On SiO₂ the precursor is taken up by reacting (O–H* + MoCl₅ → O–MoCl₄* + HCl), at about 10^2 s⁻¹. On SiO₂ that reaction may have an easier way than the one that is given, so the rate may be too low. Its calculated uptake is at least tenfold faster on TiN(100) by r²SCAN+rVV10 and rev-vdW-DF2, but within tenfold on the two by optB88-vdW. It's over 1 s⁻¹ on both by all 3 methods."}}, "run_times": {"about": "Measured hours of all the calculations that this pair draws on, most of which other records share. A card is a GPU.", "programs": ["dft", "dft", "PET-MAD-S 1.6.0", "dft-python", "simple-dftd3 1.7"], "r²SCAN+rVV10": {"core_hours": 1071.16}, "rev-vdW-DF2": {"core_hours": 116.73}, "optB88-vdW": {"core_hours": 118.93}, "HSE06-D3(BJ)": {"core_hours": 11.73, "card_hours": 0.06}, "ωB97M-V": {"core_hours": 26.74, "card_hours": 0.01}, "searches, and other runs": {"core_hours": 369.2, "card_hours": 0.19}}}